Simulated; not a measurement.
{"formula": "C25H28O4", "space_group": "P1", "property": "electric field gradients and quadrupole couplings", "method": {"name": "r²SCAN+rVV10", "program": "dft", "known_error": "In our tests on 74 crystals, 83 quadrupole couplings of various elements lay typically 10% from the measured ones, and within 25% four times in five, though small ones can be far off."}, "notes": ["The gradients are for atoms at rest. Vzz is the tensor's principal value of largest size. A coupling is the size of eQVzz/h, for the isotope's tabulated quadrupole moment Q (Stone, IAEA, INDC(NDS)-0833, 2021). A site's number counts its element's sites in the structure's order.", "Our tests had no ²H. Where water or a CH₃, NH₃ or NH₄ group turns, a measured coupling is an average, and can be far smaller.", "The remaining notes are on the crystal's structure and ground state.", "In a crystal of molecules, the gap in r²SCAN+rVV10 was typically 35 to 45% narrower than by G₀W₀ in our tests."], "caution": "Some of these results are doubtful; see the notes after them.", "values": {"sites": {"C1": {"Vzz_1e21_V_per_m2": 3.41, "asymmetry": 0.1}, "C2": {"Vzz_1e21_V_per_m2": 0.87, "asymmetry": 0.43}, "C3": {"Vzz_1e21_V_per_m2": 2.83, "asymmetry": 0.19}, "C4": {"Vzz_1e21_V_per_m2": 0.5, "asymmetry": 0.89}, "C5": {"Vzz_1e21_V_per_m2": 3.3, "asymmetry": 0.1}, "C6": {"Vzz_1e21_V_per_m2": -4.17, "asymmetry": 0.15}, "C7": {"Vzz_1e21_V_per_m2": 0.56, "asymmetry": 0.57}, "C8": {"Vzz_1e21_V_per_m2": -0.49, "asymmetry": 0.42}, "C9": {"Vzz_1e21_V_per_m2": -1.96, "asymmetry": 0.96}, "C10": {"Vzz_1e21_V_per_m2": 0.88, "asymmetry": 0.55}, "C11": {"Vzz_1e21_V_per_m2": -4.49, "asymmetry": 0.71}, "C12": {"Vzz_1e21_V_per_m2": 0.49, "asymmetry": 0.51}, "C13": {"Vzz_1e21_V_per_m2": -4.14, "asymmetry": 0.18}, "C14": {"Vzz_1e21_V_per_m2": -0.76, "asymmetry": 1.0}, "C15": {"Vzz_1e21_V_per_m2": 3.24, "asymmetry": 0.07}, "C16": {"Vzz_1e21_V_per_m2": 4.64, "asymmetry": 0.17}, "C17": {"Vzz_1e21_V_per_m2": 2.85, "asymmetry": 0.16}, "C18": {"Vzz_1e21_V_per_m2": 0.47, "asymmetry": 0.99}, "C19": {"Vzz_1e21_V_per_m2": -0.7, "asymmetry": 0.93}, "C20": {"Vzz_1e21_V_per_m2": -0.52, "asymmetry": 0.44}, "C21": {"Vzz_1e21_V_per_m2": 0.7, "asymmetry": 0.76}, "C22": {"Vzz_1e21_V_per_m2": -1.08, "asymmetry": 0.22}, "C23": {"Vzz_1e21_V_per_m2": 4.64, "asymmetry": 0.18}, "C24": {"Vzz_1e21_V_per_m2": 0.52, "asymmetry": 0.55}, "C25": {"Vzz_1e21_V_per_m2": 0.54, "asymmetry": 0.51}, "H1": {"Vzz_1e21_V_per_m2": 2.61, "asymmetry": 0.03, "isotope": "2H", "quadrupole_coupling_size_MHz": 0.18, "highest_NQR_line_MHz": 0.136}, "H2": {"Vzz_1e21_V_per_m2": 2.63, "asymmetry": 0.02, "isotope": "2H", "quadrupole_coupling_size_MHz": 0.182, "highest_NQR_line_MHz": 0.137}, "H3": {"Vzz_1e21_V_per_m2": 2.71, "asymmetry": 0.03, "isotope": "2H", "quadrupole_coupling_size_MHz": 0.187, "highest_NQR_line_MHz": 0.142}, "H4": {"Vzz_1e21_V_per_m2": 2.85, "asymmetry": 0.05, "isotope": "2H", "quadrupole_coupling_size_MHz": 0.197, "highest_NQR_line_MHz": 0.15}, "H5": {"Vzz_1e21_V_per_m2": 2.77, "asymmetry": 0.02, "isotope": "2H", "quadrupole_coupling_size_MHz": 0.191, "highest_NQR_line_MHz": 0.145}, "H6": {"Vzz_1e21_V_per_m2": 2.75, "asymmetry": 0.03, "isotope": "2H", "quadrupole_coupling_size_MHz": 0.19, "highest_NQR_line_MHz": 0.144}, "H7": {"Vzz_1e21_V_per_m2": 2.77, "asymmetry": 0.03, "isotope": "2H", "quadrupole_coupling_size_MHz": 0.191, "highest_NQR_line_MHz": 0.145}, "H8": {"Vzz_1e21_V_per_m2": 2.78, "asymmetry": 0.02, "isotope": "2H", "quadrupole_coupling_size_MHz": 0.192, "highest_NQR_line_MHz": 0.145}, "H9": {"Vzz_1e21_V_per_m2": 2.76, "asymmetry": 0.03, "isotope": "2H", "quadrupole_coupling_size_MHz": 0.191, "highest_NQR_line_MHz": 0.144}, "H10": {"Vzz_1e21_V_per_m2": 2.8, "asymmetry": 0.03, "isotope": "2H", "quadrupole_coupling_size_MHz": 0.193, "highest_NQR_line_MHz": 0.146}, "H11": {"Vzz_1e21_V_per_m2": 2.64, "asymmetry": 0.01, "isotope": "2H", "quadrupole_coupling_size_MHz": 0.182, "highest_NQR_line_MHz": 0.137}, "H12": {"Vzz_1e21_V_per_m2": 2.83, "asymmetry": 0.03, "isotope": "2H", "quadrupole_coupling_size_MHz": 0.196, "highest_NQR_line_MHz": 0.148}, "H13": {"Vzz_1e21_V_per_m2": 2.78, "asymmetry": 0.06, "isotope": "2H", "quadrupole_coupling_size_MHz": 0.192, "highest_NQR_line_MHz": 0.147}, "H14": {"Vzz_1e21_V_per_m2": 2.92, "asymmetry": 0.07, "isotope": "2H", "quadrupole_coupling_size_MHz": 0.202, "highest_NQR_line_MHz": 0.155}, "H15": {"Vzz_1e21_V_per_m2": 2.77, "asymmetry": 0.0, "isotope": "2H", "quadrupole_coupling_size_MHz": 0.191, "highest_NQR_line_MHz": 0.144}, "H16": {"Vzz_1e21_V_per_m2": 2.74, "asymmetry": 0.02, "isotope": "2H", "quadrupole_coupling_size_MHz": 0.189, "highest_NQR_line_MHz": 0.143}, "H17": {"Vzz_1e21_V_per_m2": 2.79, "asymmetry": 0.02, "isotope": "2H", "quadrupole_coupling_size_MHz": 0.192, "highest_NQR_line_MHz": 0.145}, "H18": {"Vzz_1e21_V_per_m2": 2.76, "asymmetry": 0.02, "isotope": "2H", "quadrupole_coupling_size_MHz": 0.191, "highest_NQR_line_MHz": 0.144}, "H19": {"Vzz_1e21_V_per_m2": 2.69, "asymmetry": 0.02, "isotope": "2H", "quadrupole_coupling_size_MHz": 0.186, "highest_NQR_line_MHz": 0.14}, "H20": {"Vzz_1e21_V_per_m2": 2.79, "asymmetry": 0.03, "isotope": "2H", "quadrupole_coupling_size_MHz": 0.193, "highest_NQR_line_MHz": 0.146}, "H21": {"Vzz_1e21_V_per_m2": 2.74, "asymmetry": 0.02, "isotope": "2H", "quadrupole_coupling_size_MHz": 0.189, "highest_NQR_line_MHz": 0.143}, "H22": {"Vzz_1e21_V_per_m2": 2.78, "asymmetry": 0.03, "isotope": "2H", "quadrupole_coupling_size_MHz": 0.192, "highest_NQR_line_MHz": 0.145}, "H23": {"Vzz_1e21_V_per_m2": 2.8, "asymmetry": 0.03, "isotope": "2H", "quadrupole_coupling_size_MHz": 0.194, "highest_NQR_line_MHz": 0.147}, "H24": {"Vzz_1e21_V_per_m2": 2.83, "asymmetry": 0.04, "isotope": "2H", "quadrupole_coupling_size_MHz": 0.196, "highest_NQR_line_MHz": 0.149}, "H25": {"Vzz_1e21_V_per_m2": 2.62, "asymmetry": 0.03, "isotope": "2H", "quadrupole_coupling_size_MHz": 0.181, "highest_NQR_line_MHz": 0.138}, "H26": {"Vzz_1e21_V_per_m2": 2.78, "asymmetry": 0.03, "isotope": "2H", "quadrupole_coupling_size_MHz": 0.192, "highest_NQR_line_MHz": 0.145}, "H27": {"Vzz_1e21_V_per_m2": 2.94, "asymmetry": 0.05, "isotope": "2H", "quadrupole_coupling_size_MHz": 0.203, "highest_NQR_line_MHz": 0.155}, "H28": {"Vzz_1e21_V_per_m2": 2.74, "asymmetry": 0.03, "isotope": "2H", "quadrupole_coupling_size_MHz": 0.189, "highest_NQR_line_MHz": 0.144}, "O1": {"Vzz_1e21_V_per_m2": 16.4, "asymmetry": 0.47, "Vzz_axis": "at 30° to its shortest bond (to C)", "isotope": "17O", "quadrupole_coupling_size_MHz": 10.1, "highest_NQR_line_MHz": 2.93}, "O2": {"Vzz_1e21_V_per_m2": 16.2, "asymmetry": 0.5, "Vzz_axis": "at 31° to its shortest bond (to C)", "isotope": "17O", "quadrupole_coupling_size_MHz": 10.0, "highest_NQR_line_MHz": 2.87}, "O3": {"Vzz_1e21_V_per_m2": -17.5, "asymmetry": 0.17, "Vzz_axis": "at 89° to its shortest bond (to C)", "isotope": "17O", "quadrupole_coupling_size_MHz": 10.8, "highest_NQR_line_MHz": 3.23}, "O4": {"Vzz_1e21_V_per_m2": -17.5, "asymmetry": 0.17, "Vzz_axis": "at 89° to its shortest bond (to C)", "isotope": "17O", "quadrupole_coupling_size_MHz": 10.8, "highest_NQR_line_MHz": 3.23}}}, "structure": {"cell": {"a": 5.554, "b": 10.006, "c": 10.077, "alpha": 61.82, "beta": 81.55, "gamma": 77.89}, "sites": [["C", "1a", 0, 0, 0], ["C", "1a", -0.0038, 0.6138, 0.6686], ["C", "1a", 0.0425, 0.8669, 0.1347], ["C", "1a", 0.0798, 0.5807, 0.8213], ["C", "1a", 0.1938, 0.0501, 0.8939], ["C", "1a", 0.1996, 0.5775, 0.5711], ["C", "1a", 0.2211, 0.7056, 0.801], ["C", "1a", 0.2428, 0.4223, 0.8868], ["C", "1a", 0.2792, 0.7826, 0.1657], ["C", "1a", 0.2514, 0.2644, 0.3369], ["C", "1a", 0.3237, 0.6372, 0.3114], ["C", "1a", 0.2904, -0.0028, 0.3698], ["C", "1a", 0.3503, 0.3696, 0.3733], ["C", "1a", 0.4077, 0.4743, 0.6216], ["C", "1a", 0.4302, 0.967, 0.9241], ["C", "1a", 0.4509, 0.399, 0.7813], ["C", "1a", 0.4723, 0.8339, 0.0593], ["C", "1a", 0.4272, 0.1126, 0.3729], ["C", "1a", 0.5184, 0.3241, 0.4775], ["C", "1a", 0.5148, 0.0513, 0.5319], ["C", "1a", 0.5846, 0.5901, 0.3629], ["C", "1a", 0.5917, 0.4423, 0.5099], ["C", "1a", 0.6336, 0.1639, 0.5495], ["C", "1a", 0.6471, 0.1382, 0.2576], ["C", "1a", 0.8545, 0.5791, 0.9286], ["H", "1a", 0.0777, 0.2401, 0.4049], ["H", "1a", 0.1286, 0.3333, 0.918], ["H", "1a", 0.1026, 0.8179, 0.7561], ["H", "1a", 0.157, 0.1534, 0.7883], ["H", "1a", 0.1306, -0.0225, 0.4503], ["H", "1a", 0.206, 0.3237, 0.2185], ["H", "1a", 0.2816, 0.6825, 0.9093], ["H", "1a", 0.324, 0.4001, 0.9891], ["H", "1a", 0.2276, 0.037, 0.2574], ["H", "1a", 0.3842, 0.7125, 0.724], ["H", "1a", 0.3551, 0.0261, 0.6131], ["H", "1a", 0.4124, 0.8872, 0.3998], ["H", "1a", 0.5842, 0.0049, 0.8438], ["H", "1a", 0.6581, 0.7715, 0.0798], ["H", "1a", 0.6329, 0.6823, 0.3778], ["H", "1a", 0.5881, 0.1763, 0.1447], ["H", "1a", 0.6459, 0.9445, 0.5632], ["H", "1a", 0.7122, 0.5727, 0.2772], ["H", "1a", 0.7744, 0.3996, 0.5555], ["H", "1a", 0.7472, 0.224, 0.2521], ["H", "1a", 0.75, 0.4897, 0.948], ["H", "1a", 0.7329, 0.6899, 0.8829], ["H", "1a", 0.7771, 0.0313, 0.2876], ["H", "1a", 0.8172, 0.0668, 0.9772], ["H", "1a", 0.8552, 0.5435, 0.6873], ["H", "1a", 0.9128, 0.5576, 0.0371], ["H", "1a", 0.8918, 0.8299, 0.2177], ["H", "1a", 0.912, 0.7343, 0.6071], ["O", "1a", 0.1499, 0.6582, 0.4238], ["O", "1a", 0.2494, 0.5179, 0.2907], ["O", "1a", 0.649, 0.3183, 0.8298], ["O", "1a", 0.8192, 0.1217, 0.6217]], "relaxed_in": "r²SCAN+rVV10", "starting_structure": "a measured one from the Crystallography Open Database"}, "ground_state": {"method": "r²SCAN+rVV10", "program": "dft", "energy_above_hull_meV_per_atom": 150, "magnetic_order": "none"}, "notes_on_the_results": {"notes": ["By Löwdin's projections, O1's p orbital along the axis of Vzz holds 1.26 electrons, and the two across it 1.71 each on average; O3's p orbital along the axis of Vzz holds 1.86 electrons, and the two across it 1.45 each on average; O4's p orbital along the axis of Vzz holds 1.86 electrons, and the two across it 1.45 each on average. These counts move charge from anions to cations, so they compare only between sites with like neighbours, and to about 0.03 electron. In our tests such counts followed large changes of a gradient, but not always those of about 10%.", "Where the asymmetry is near 1, Vzz's sign and axis say little.", "The remaining notes are on the crystal's structure and ground state.", "Its volume ends 6% smaller than in the measured structure from which it began. The calculation leaves out thermal and zero-point expansion."]}, "run_times": {"this_property": ["r²SCAN+rVV10 single point with electric field gradients (57 atoms, 96 k-points): 44 s on 16 vCPUs (Intel Xeon).", "r²SCAN+rVV10 single point (57 atoms, 96 k-points): 69 s on 16 vCPUs (Intel Xeon).", "Together these used 30 vCPU-minutes."]}}